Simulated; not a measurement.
{"formula": "LaCu2ScO2Se2", "space_group": "P4mm", "property": "refractive index and optical absorption", "method": {"name": "r²SCAN by independent particles, moved to HSE06's gap, without excitons, local fields, phonons or spin–orbit coupling", "program": "dft", "known_error": "In our tests on 54 crystals with direct gaps over 1.2 eV, it missed the refractive index measured below the gap by 3% on average, while Abbe numbers were about a quarter too high, and absorption near the edge was often only half the measured."}, "notes": ["r²SCAN misplaces the f levels of La, so the transitions from or to them are unreliable.", "The onsets share the error of HSE06's gap. In our tests on 80 compounds of Cu or Ag, HSE06 missed the measured gap by 0.35 eV on average, and was usually too narrow.", "The remaining notes are on the crystal's structure and ground state.", "r²SCAN binds monovalent Cu in oxides too weakly against divalent Cu and the metal, by about 0.1 eV for each Cu atom in our test against measurement. So it makes Cu₂O unstable against CuO and Cu, though the real one is stable.", "r²SCAN puts Cu's and Ag's filled d levels too high, so such a compound's gap is typically 0.6 to 1.1 eV too narrow, and can close."], "caution": "Some of these results are doubtful; see the notes after them.", "structure": {"cell": {"a": 3.876, "c": 8.786}, "sites": [["La", "1a", 0, 0, 0], ["Cu", "2c", 0.5, 0, 0.3699], ["Sc", "1b", 0.5, 0.5, 0.7463], ["O", "2c", 0.5, 0, 0.8433], ["Se", "1a", 0, 0, 0.5428], ["Se", "1b", 0.5, 0.5, 0.1851]], "relaxed_in": "r²SCAN", "starting_structure": "a calculated one from the Open Quantum Materials Database"}, "values": {"refractive_index_at_long_wavelengths": 2.75, "electronic_permittivity": 7.58, "refractive_index_at_589_nm": 3.17, "refractive_index_at_589_nm_by_polarisation": {"across c": 3.27, "along c": 2.97}, "birefringence_at_long_wavelengths": 0.085, "birefringence_at_589_nm": 0.308, "abbe_number": null, "onset_of_direct_absorption_at_1_per_μm_eV": 2.1, "onset_above_band_gap_eV": 0.25, "onset_of_direct_absorption_at_10_per_μm_eV": 2.58, "direct_absorption_at_589_nm_per_μm": 1.1, "efficiency_of_an_ideal_solar_cell_0.5_μm_thick_by_direct_absorption_percent": 17.5}, "ground_state": {"method": "r²SCAN", "program": "dft", "energy_above_hull_meV_per_atom": 101, "magnetic_order": "none"}, "notes_on_the_results": {"notes": ["Every transition is moved up by 0.64 eV, which makes the least direct gap 2.05 eV, as in HSE06. The band gap in HSE06 is 1.85 eV, and without phonons nothing is absorbed between the two.", "The transition across r²SCAN's least direct gap, at Γ, is allowed: its Kane energy 2|p|²/m is 1.57 eV, as a mean over polarisations (2.4 across c and 0.00 along c). That is summed over the 2 transitions within about 0.03 eV of the lowest.", "Some polarisation reaches 1 per μm at 2.08 eV, and at 2.65 eV all of them do, a spread of 0.58 eV. By axis, it is first reached at 2.08 eV across c and 2.65 eV along c.", "Up to 9 eV, the mean ε₂, smoothed, has peaks of 8.2 at 4.3 eV, 8.8 at 6.4 eV, 8.7 at 6.9 eV and 8.6 at 7.5 eV.", "Light of 589 nm lies above the direct gap, so the index there is the real part of a complex one, which we haven't tested and which can change fast with the wavelength. The mean index rises by 0.3766 from 656 to 486 nm, for an Abbe number of 5.8, which doesn't count, since the crystal absorbs at or near those wavelengths.", "Sunlight (AM1.5G) offers 18.3 mA/cm² above the band gap of 1.85 eV, of which a film 500 nm thick on a mirror, with no reflection at its front, absorbs 12.4 by direct transitions. With only the radiative loss of a perfect absorber with that gap, a film's efficiency would be 17.5%.", "Spin–orbit coupling, which is left out, narrows the band gap by 0.06 eV, and may move the onsets by as much."]}, "run_times": {"this_property": ["HSE06 single point with band energies (8 atoms, 147 k-points, bands at 4 k-points): 26 s on 16 vCPUs (AMD EPYC).", "r²SCAN single point with independent-particle optics, 2 runs (8 atoms, 128 k-points): 19 s (1 k-point for the optics, 29 empty bands) and 2.6 min (45 empty bands) on 4 vCPUs (AMD EPYC).", "Together these used 19 vCPU-minutes."]}}